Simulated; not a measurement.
{"formula": "LaGe", "space_group": "Pnma", "property": "plasma frequency and Fermi velocity", "method": {"name": "r²SCAN", "program": "The DFT code and BoltzTraP2 26.3.1", "known_error": "In our tests on 28 metals, its plasma frequencies missed the measured ones by 13% in the median and were mostly too high, most of all in the magnets Fe and FeSn, at 1.7 and 2.6 times the measured."}, "notes": ["BoltzTraP2 interpolated the bands from 177 irreducible k-points. The sums over the Fermi surface are at 300 K, without spin–orbit coupling. The plasma frequency is Drude's, unscreened. All electrons are taken to have one mean free path λ, which isn't calculated. Correlations that make electrons heavier are left out.", "These are the figures of the magnetic order that is given, and can change much with that order.", "The remaining notes are on the crystal's structure and ground state.", "A real form can lie above another if it is made at high pressure or temperature. DFT can also misrank two forms, as r²SCAN puts rutile above anatase, and hcp Co above bcc."], "caution": "The crystal's structure or ground state is in some doubt; see the notes after the results.", "values": {"plasma_frequency_eV": 2.59, "rms_fermi_velocity_1e5_m_per_s": 3.05, "resistivity_times_mean_free_path_1e-16_ohm_m2": 24.4, "lowest_plasma_frequency_eV": 2.06, "highest_plasma_frequency_eV": 3.34, "resistivity_times_mean_free_path_along_best_axis_1e-16_ohm_m2": 16.1, "resistivity_times_mean_free_path_along_worst_axis_1e-16_ohm_m2": 38.9}, "structure": {"cell": {"a": 8.495, "b": 4.147, "c": 6.13}, "sites": [["La", "4c", 0.1809, 0.25, 0.1169], ["Ge", "4c", 0.0359, 0.25, 0.6297]], "relaxed_in": "r²SCAN", "starting_structure": "a calculated one from the Materials Project"}, "ground_state": {"method": "r²SCAN", "program": "dft", "energy_above_hull_meV_per_atom": 14, "magnetic_order": "antiferromagnetic", "kind_of_order_is_decided_in_this_method": false}, "notes_on_the_results": {"notes": ["The plasma frequency is 3.34 eV along b, 2.16 along a and 2.06 along c, with a root mean square of 2.59. On their own k-mesh, these sums have 0.74 states per eV and atom at the Fermi level.", "The resistivity times λ is 16.1 × 10⁻¹⁶ Ω m² along b, 28.5 along a and 38.9 along c, with a harmonic mean of 24.4.", "The remaining notes are on the crystal's structure and ground state.", "The crystal lies 14 meV per atom above another structure of this formula, a measured one (COD 7222537) in space group Cmcm.", "The magnetic order is undecided, since the lowest states are too close to rank with confidence. Only some starts reach its moments, and DFT often gives such a metal moments that the real one lacks, so this one's may not be real."]}, "run_times": {"this_property": ["r²SCAN single point with band energies, 3 runs (8 atoms, 400 k-points, spin-polarised): from 45 s (bands at 69 k-points) to 70 s (bands at 320 k-points) on 16 vCPUs (AMD EPYC), summing to 2.8 min.", "BoltzTraP2, band interpolation and Boltzmann transport, 2 runs (8 atoms, 8 bands): 3 s (69 irreducible k-points) and 3 s (177 irreducible k-points) on 4 vCPUs (AMD EPYC).", "Together these used 45 vCPU-minutes."]}}